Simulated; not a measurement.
{"formula": "Y4CoPd3", "space_group": "P4/mmm", "property": "Bader charges", "method": {"name": "r²SCAN, with Bader's analysis of the density", "program": "our DFT code", "known_error": "In our tests on over 100 crystals, our DFT code's and VASP's mean charges of an element differed by 0.01 e in the median, and by about 0.3 e at most, in perchlorates, where our DFT code's match a calculation with all the electrons."}, "notes": ["Sites are numbered by element in the order of the structure's list, and are given only where an element's atoms differ by 0.05 e or more.", "A Bader charge is not an oxidation state: in a salt it's usually smaller, and in an alloy it also counts how the atoms share the space.", "Our own script averages the atoms' charges, and gives any maximum of the density on a bond between two like atoms of a non-metal or metalloid to those atoms.", "Electrons between the atoms, as in an electride, count as an atom's unless the density has a maximum there.", "The remaining notes are on the crystal's structure and ground state.", "r²SCAN puts the magnetic metals Cr, Fe and Co too low in energy beside many of their compounds, so one that has been made can seem unstable, most of all where that element is among its competing phases.", "r²SCAN can give a metal moments that are too large, or that the real one lacks, and can choose the wrong order."], "structure": {"cell": {"a": 3.477, "c": 13.883}, "sites": [["Y", "2g", 0, 0, 0.1193], ["Y", "2g", 0, 0, 0.3731], ["Co", "1c", 0.5, 0.5, 0], ["Pd", "1d", 0.5, 0.5, 0.5], ["Pd", "2h", 0.5, 0.5, 0.2488]], "relaxed_in": "r²SCAN", "starting_structure": "a calculated one from the Alexandria database"}, "values": {"mean_charges_e": {"Y": 1.59, "Co": -1.48, "Pd": -1.63}, "charges_of_unlike_sites_e": {"Y1": 1.53, "Y2": 1.65}, "mean_basin_volumes_Å3": {"Y": 15.6, "Co": 24.1, "Pd": 27.1}}, "ground_state": {"method": "r²SCAN", "program": "our DFT code", "energy_above_hull_meV_per_atom": 26, "magnetic_order": "antiferromagnetic"}, "run_times": {"this_property": ["Our DFT code, r²SCAN single point with Bader charges (16 atoms, 256 k-points, spin-polarised): 51 s on 16 vCPUs (Intel Xeon)."]}}